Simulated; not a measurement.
{"formula": "NbOsSb", "space_group": "F-43m", "property": "band gap under pressure", "method": {"name": "r²SCAN, from cells of slightly less and more volume with the shape and atoms relaxed, at 0 K", "program": "dft", "known_error": "In our tests of r²SCAN on nine mostly stiff crystals without moments, the gap's dE/d ln V was on average 1.0 eV from the measured one and its dE/dP 7 meV per GPa, though a soft crystal's error per GPa can be many times that."}, "notes": ["The slopes leave out spin–orbit coupling, which can change them."], "caution": "Some of these results are doubtful; see the notes after them.", "structure": {"cell": {"a": 6.2}, "sites": [["Nb", "4a", 0, 0, 0], ["Os", "4c", 0.25, 0.25, 0.25], ["Sb", "4b", 0.5, 0.5, 0.5]], "relaxed_in": "r²SCAN", "starting_structure": "a calculated one from the Alexandria database"}, "values": {"gap_slope_with_pressure_meV_per_GPa": -5.4, "gap_slope_with_log_volume_eV": 1.05, "least_direct_gap_slope_with_log_volume_eV": null, "hydrostatic_bulk_modulus_GPa": 196}, "ground_state": {"method": "r²SCAN", "program": "dft", "energy_above_hull_meV_per_atom": 0, "band_gap_eV": 0.48, "band_gap_with_spin_orbit_eV": 0.44, "magnetic_order": "none"}, "notes_on_the_results": {"notes": ["With 2% less and more volume (steps of 0.02 in ln V), and the shape and atoms relaxed, the pressure changes by +4.09 and −3.73 GPa, which is a bulk modulus of 196 GPa.", "The r²SCAN gap changes by −22 meV when squeezed and by +20 meV when stretched, so dE/d ln V is 1.05 eV and dE/dP is −5.4 meV per GPa.", "The least direct gap changes by +20 meV when squeezed and by −29 meV when stretched. Those make no single slope. The squeezed side alone gives a dE/d ln V of −1.02 eV and the stretched side −1.46, and neither counts as a result.", "The remaining notes are on the crystal's structure and ground state.", "In r²SCAN, a gap as narrow as this crystal's is often half the real one, or less."]}, "run_times": {"this_property": ["r²SCAN relaxation in a fixed cell, 3 runs (3 atoms, 9×9×9 k-mesh, 1 step): 6 to 8 s each on 4 vCPUs (Intel Xeon), summing to 22 s.", "r²SCAN single point with band energies, 3 runs (3 atoms, 7×7×7 k-mesh, bands at 35 k-points): 6 s each on 4 vCPUs (Intel Xeon), summing to 18 s.", "Together these used 2.7 vCPU-minutes."]}}